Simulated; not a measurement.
{"formula": "Sr2NbWN5", "space_group": "Cmc2_1", "property": "Bader charges", "method": {"name": "r²SCAN, with Bader's analysis of the density", "program": "our DFT code", "known_error": "In our tests on over 100 crystals, our DFT code's and VASP's mean charges of an element differed by 0.01 e in the median, and by about 0.3 e at most, in perchlorates, where our DFT code's match a calculation with all the electrons."}, "notes": ["Sites are numbered by element in the order of the structure's list, and are given only where an element's atoms differ by 0.05 e or more.", "A Bader charge is not an oxidation state: in a salt it's usually smaller, and in an alloy it also counts how the atoms share the space.", "Our own script averages the atoms' charges, and gives any maximum of the density on a bond between two like atoms of a non-metal or metalloid to those atoms.", "The values leave out spin–orbit coupling.", "The remaining notes are on the crystal's structure and ground state.", "The gap in r²SCAN is typically 20 to 30% too narrow, by our tests."], "structure": {"cell": {"a": 3.335, "b": 14.776, "c": 11.016}, "sites": [["Sr", "4a", 0, 0.1086, 0], ["Sr", "4a", 0, 0.1392, 0.3519], ["Nb", "4a", 0, 0.219, 0.6348], ["W", "4a", 0, 0.4452, 0.234], ["N", "4a", 0, 0.0349, 0.6513], ["N", "4a", 0, 0.2889, 0.0277], ["N", "4a", 0, 0.3236, 0.2775], ["N", "4a", 0, 0.3397, 0.6684], ["N", "4a", 0, 0.4977, 0.8769]], "relaxed_in": "r²SCAN", "starting_structure": "a calculated one from the Alexandria database"}, "values": {"mean_charges_e": {"Sr": 1.54, "Nb": 2.27, "W": 2.38, "N": -1.54}, "charges_of_unlike_sites_e": {"N1": -1.54, "N2": -1.63, "N3": -1.54, "N4": -1.54, "N5": -1.47}, "mean_basin_volumes_Å3": {"Sr": 16.6, "Nb": 11.2, "W": 11.6, "N": 15.9}}, "ground_state": {"method": "r²SCAN", "program": "our DFT code", "energy_above_hull_meV_per_atom": 21, "magnetic_order": "none"}, "run_times": {"this_property": ["Our DFT code, r²SCAN single point with Bader charges (18 atoms, 160 k-points): 46 s on 4 vCPUs (AMD EPYC)."]}}